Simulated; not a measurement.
{"formula": "Li2NpF8", "space_group": "I4/mmm", "property": "Bader charges", "method": {"name": "r²SCAN+U (U = 1 eV on Np), with Bader's analysis of the density", "program": "our DFT code", "known_error": "In our tests on over 100 crystals, our DFT code's and VASP's mean charges of an element differed by 0.01 e in the median, and by about 0.3 e at most, in perchlorates, where our DFT code's match a calculation with all the electrons."}, "notes": ["A Bader charge is not an oxidation state: in a salt it's usually smaller, and in an alloy it also counts how the atoms share the space.", "Our own script averages the atoms' charges, and gives any maximum of the density on a bond between two like atoms of a non-metal or metalloid to those atoms.", "The values leave out spin–orbit coupling.", "The remaining notes are on the crystal's structure and ground state.", "The ground state's moments on neptunium are the spins alone, without the orbital moments that spin–orbit coupling brings. The real moments on neptunium, and their order, may be quite different, or they may vanish.", "With spin–orbit coupling a gap in r²SCAN+U is usually too narrow, so it needn't be nearer the real one than the gap without.", "r²SCAN+U can choose the wrong magnetic order, or give one to a crystal that really has none."], "caution": "The crystal's structure or ground state is in some doubt; see the notes after the results.", "values": {"mean_charges_e": {"Li": 0.94, "Np": 3.21, "F": -0.64}, "mean_basin_volumes_Å3": {"Li": 3.5, "Np": 13.0, "F": 14.1}}, "structure": {"cell": {"a": 5.168, "c": 10.029}, "sites": [["Li", "4d", 0, 0.5, 0.25], ["Np", "2a", 0, 0, 0], ["F", "16m", 0.2338, 0.2338, 0.1233]], "relaxed_in": "r²SCAN+U (U = 1 eV on Np)", "starting_structure": "a guess, made by putting other elements into a structure that a learned potential had relaxed, and scaling its cell"}, "ground_state": {"method": "r²SCAN+U", "program": "our DFT code", "energy_above_hull_meV_per_atom": 145, "magnetic_order": "ferromagnetic", "kind_of_order_is_decided_in_this_method": false}, "notes_on_the_results": {"notes": ["The remaining notes are on the crystal's structure and ground state.", "The magnetic order is undecided, since the lowest states are too close to rank with confidence.", "The gap depends on the order: in r²SCAN+U and on the same k-points, another state, with opposed spins and no net moment, has a gap that is 0.10 eV wider."]}, "run_times": {"this_property": ["Our DFT code, r²SCAN+U single point with Bader charges (11 atoms, 288 k-points, spin-polarised): 48 s on 4 vCPUs (Intel Xeon)."]}}